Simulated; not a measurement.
{"material": "amorphous SiO₂/largely crystalline HfO₂ with an oxide layer of 75% Ca and 25% Ra", "family": "dipole layers between amorphous silica and largely crystalline hafnia", "design": {"dopant": "Ca", "codopant": "Ra", "share": 25}, "added_cations_1e14_per_cm2": {"Ca": 5.44, "Ra": 1.81}, "method": "Learned potentials made this structure. NEP89 quenched the two films, and PET-MAD relaxed them, and then, with every mass set to 25 u, melted the middle of the stack at 5000 K, held it at 3200 K for 4.5 ps, cooled it to 1400 K in 9 ps and then to 100 K, and relaxed it. r²SCAN at 500 eV (PAW, Γ point, dipole correction) then relaxed it for up to 12 steps, towards 0.12 eV/Å. Atoms tagged 0 stayed where the potentials put them, and those tagged 2 moved as one body. The undoped stacks' and crystalline oxides' values were calculated beforehand in the DFT code, with the same PAW files. A threshold shift is the vacuum step of a blank, which is the same stack with a layer of HfO₂, less this stack's.", "check_against_measurements": "This method missed its check: for six elements, differences between mean shifts were 0.32 V off, where 0.25 was allowed and predicting no change gives 0.44. That supports a large change's direction, and not its size. The other quantities are unchecked. No measured shift was compared for Ca. No measured shift was compared for Ra.", "limits": "There is no silicon channel, gate metal or fixed charge, and the layer was put at the interface by hand. The potentials have no explicit long-range electrostatics. PET-MAD's energies favour large dipoles more than r²SCAN's do, so it probably exaggerates differences between layers. The slab's free faces can set its gap. The melt's height is fixed by an assumed volume for each oxide, which the added thickness mostly repeats.", "note": "This is one small glass. Its step scatters from glass to glass by 0.6 to 1.2 V, depending on the layer, so only the mean of many is a prediction. A state's shares are as the DFT code divides it among the atoms, and another division would give other shares.", "zero_of_the_shifts": "The blank only adds HfO₂ to HfO₂, which should shift nothing, yet its vacuum step lies 0.26 ± 0.05 V from that of the stack with no layer, for an unknown cause. So the zero of these shifts is unsure by about that much, and those from the blank were mostly more negative than the measured ones.", "threshold_shift_of_all_cells_V": {"mean": -1.107, "standard_error": 0.083, "cells": 127, "mean_from_the_stack_with_no_layer": -0.846}, "r2SCAN": {"vacuum_step_hafnia_less_silica_eV": 0.59, "slab_gap_eV": 3.997, "highest_filled_state_shares": {"O": 0.95, "Si": 0.0, "Hf": 0.05, "Ca": 0.0, "Ra": 0.0}, "lowest_empty_state_shares": {"O": 0.71, "Si": 0.19, "Hf": 0.01, "Ca": 0.07, "Ra": 0.01}, "threshold_shift_V": -2.367, "largest_force_left_eV_per_angstrom": 1.229, "dopants": {"Ca": {"effective_coordination_number": 4.96, "oxygen_bond_angstrom": 2.358, "share_of_its_oxygens_on_Si": 0.7, "share_of_its_oxygens_on_Hf": 0.39}, "Ra": {"effective_coordination_number": 6.23, "oxygen_bond_angstrom": 2.845, "share_of_its_oxygens_on_Si": 0.14, "share_of_its_oxygens_on_Hf": 0.93}}, "Si_O_Si_bridges": 43, "oxygens_on_one_Si": 11, "O_O_bonds": 0}, "structure_from_the_learned_potentials": {"cell_angstrom": [10.5, 10.5, 29.0], "elements": "O O Si O Si Si Si O O O O Si O O O O O O O Si O Si O Si O Si Si O O Si O Si O O O O O Si O O Si O Si Si O O Si O O O O Si Si O O O Si O Si O O O O O O O O Si O Si Si O O O O O Hf O O Hf Hf Hf O O Hf O O O O O Hf O O Hf Hf Hf Hf O O O O O Hf O Hf O O O Hf O O O O O O O Hf Hf Hf Hf Hf O Hf Hf O O O O O O Hf O O Hf O O O Hf O O Hf O O O Ca Ca O O O O Ra O O Ca O Ca O Ca Ra Ca", "tags": "1010111001001001011010101001001001000011101110100000010011100111011000101121211111112112222112121211112112212112222211111121211111112111122111111111111111111111", "positions_angstrom": [[3.596, 1.566, 9.937], [4.858, 1.587, 7.506], [5.178, 7.1, 9.333], [4.294, 5.002, 6.585], [9.892, 2.827, 12.194], [4.246, 0.642, 11.177], [1.801, 4.801, 12.747], [9.667, 4.363, 5.989], [8.791, 8.791, 8.133], [6.534, 3.496, 10.035], [9.619, 6.216, 7.653], [8.195, 3.984, 6.61], [4.651, 6.47, 10.796], [8.882, 0.385, 5.038], [7.023, 5.058, 6.254], [8.971, 3.197, 10.881], [2.601, 3.229, 5.773], [3.06, 10.278, 11.843], [5.295, 10.206, 10.41], [2.325, 1.642, 5.874], [0.365, 4.043, 12.658], [7.65, 1.052, 5.884], [1.75, 9.698, 14.026], [9.894, 7.629, 8.389], [6.252, 8.222, 9.649], [5.708, 5.776, 6.842], [1.197, 8.036, 6.113], [7.879, 7.983, 11.432], [0.794, 8.129, 7.711], [0.125, 5.529, 6.559], [9.781, 6.621, 12.314], [8.999, 10.402, 8.138], [2.305, 1.253, 7.477], [2.089, 5.337, 14.265], [0.942, 1.291, 5.131], [7.701, 0.554, 7.436], [5.988, 5.991, 8.429], [3.509, 1.893, 8.384], [5.59, 8.453, 12.311], [3.222, 7.759, 12.813], [0.516, 7.07, 11.363], [0.524, 9.231, 5.261], [4.641, 7.165, 12.366], [2.345, 9.097, 12.683], [7.424, 5.572, 12.743], [8.339, 3.732, 8.207], [6.453, 5.383, 14.069], [3.242, 3.494, 8.393], [4.696, 9.592, 6.95], [5.389, 7.23, 6.18], [7.774, 2.646, 5.831], [4.857, 0.524, 6.249], [4.173, 8.086, 6.858], [8.247, 5.615, 10.274], [3.883, 7.493, 8.351], [3.593, 0.827, 5.265], [8.019, 4.066, 9.827], [4.986, 1.72, 12.09], [8.264, 6.447, 11.692], [1.544, 5.079, 7.219], [6.196, 0.616, 5.35], [7.41, 10.346, 11.562], [0.324, 1.521, 11.903], [10.312, 7.436, 9.941], [0.556, 6.672, 5.492], [9.077, 0.514, 9.572], [1.068, 8.553, 11.773], [10.387, 0.167, 5.618], [2.803, 8.039, 5.997], [2.924, 4.26, 6.988], [6.527, 9.043, 11.094], [10.269, 0.291, 7.228], [4.871, 2.796, 20.599], [8.332, 0.986, 21.157], [5.924, 4.548, 22.138], [2.16, 2.804, 17.435], [1.649, 6.294, 23.115], [4.86, 6.305, 20.681], [2.899, 4.511, 19.418], [1.359, 6.125, 19.336], [6.667, 6.315, 17.264], [3.695, 8.971, 17.407], [7.701, 4.548, 17.377], [8.318, 8.015, 21.152], [9.334, 1.045, 22.893], [2.406, 1.747, 14.588], [9.776, 9.773, 18.52], [5.922, 1.047, 22.146], [8.12, 2.795, 23.24], [2.978, 8.046, 23.077], [6.812, 6.3, 21.52], [7.506, 9.723, 15.382], [3.25, 7.872, 15.837], [1.649, 9.791, 23.119], [3.904, 8.054, 21.198], [6.812, 2.796, 21.521], [1.468, 2.807, 19.351], [8.118, 6.29, 23.235], [7.679, 1.141, 17.402], [9.833, 6.231, 18.57], [1.749, 9.824, 17.402], [0.507, 8.0, 19.86], [9.336, 4.546, 22.88], [2.374, 9.778, 21.258], [2.208, 1.138, 16.471], [2.974, 1.044, 23.066], [10.397, 2.788, 22.177], [7.307, 6.297, 19.382], [6.812, 9.798, 21.523], [8.329, 4.629, 21.139], [2.39, 6.347, 21.222], [8.117, 9.792, 23.246], [10.396, 6.293, 22.18], [10.396, 9.791, 22.188], [5.921, 8.047, 22.147], [0.609, 4.541, 23.953], [3.872, 4.578, 21.216], [3.858, 1.022, 21.203], [7.058, 9.667, 17.228], [8.836, 4.502, 19.131], [0.558, 0.925, 13.889], [0.183, 1.1, 15.847], [9.334, 8.046, 22.889], [9.007, 7.98, 19.239], [2.976, 4.547, 23.065], [4.817, 5.467, 16.852], [5.583, 8.278, 17.462], [3.066, 8.264, 19.205], [4.16, 0.356, 16.787], [7.46, 2.796, 19.597], [3.07, 5.972, 15.97], [4.871, 9.802, 20.689], [0.609, 1.046, 23.962], [8.841, 1.077, 19.157], [8.128, 7.924, 17.35], [1.78, 6.105, 17.371], [0.369, 4.448, 19.906], [1.648, 2.793, 23.113], [0.608, 8.04, 23.96], [7.393, 9.8, 19.429], [1.297, 9.854, 19.416], [2.879, 1.022, 19.371], [9.781, 2.812, 18.307], [2.406, 2.775, 21.266], [4.448, 3.938, 10.623], [6.959, 1.286, 9.858], [5.019, 6.05, 13.465], [1.652, 5.965, 11.541], [7.048, 6.295, 15.26], [0.349, 1.114, 19.852], [5.258, 2.851, 17.938], [3.049, 3.928, 12.268], [9.17, 2.349, 13.607], [9.63, 9.856, 11.347], [6.115, 3.861, 14.422], [8.97, 2.68, 16.209], [9.661, 10.05, 13.565], [4.185, 2.824, 13.818], [10.084, 8.364, 15.505], [7.605, 0.535, 13.673]]}, "structure_after_r2SCAN": {"cell_angstrom": [10.5, 10.5, 29.0], "elements": "O O Si O Si Si Si O O O O Si O O O O O O O Si O Si O Si O Si Si O O Si O Si O O O O O Si O O Si O Si Si O O Si O O O O Si Si O O O Si O Si O O O O O O O O Si O Si Si O O O O O Hf O O Hf Hf Hf O O Hf O O O O O Hf O O Hf Hf Hf Hf O O O O O Hf O Hf O O O Hf O O O O O O O Hf Hf Hf Hf Hf O Hf Hf O O O O O O Hf O O Hf O O O Hf O O Hf O O O Ca Ca O O O O Ra O O Ca O Ca O Ca Ra Ca", "tags": "1010111001001001011010101001001001000011101110100000010011100111011000101121211111112112222112121211112112212112222211111121211111112111122111111111111111111111", "positions_angstrom": [[3.524, 1.516, 9.923], [4.858, 1.587, 7.506], [5.147, 7.088, 9.311], [4.294, 5.002, 6.585], [9.638, 2.803, 12.116], [4.168, 0.616, 11.17], [1.594, 4.677, 12.809], [9.667, 4.363, 5.989], [8.791, 8.791, 8.133], [6.357, 3.498, 9.916], [9.619, 6.216, 7.653], [8.195, 3.984, 6.61], [4.425, 6.546, 10.686], [8.882, 0.385, 5.038], [7.023, 5.058, 6.254], [8.756, 3.048, 10.756], [2.601, 3.229, 5.773], [2.982, 10.398, 11.999], [5.129, 10.092, 10.407], [2.325, 1.642, 5.874], [0.165, 4.007, 12.382], [7.65, 1.052, 5.884], [1.246, 9.777, 13.892], [9.894, 7.629, 8.389], [6.25, 8.184, 9.633], [5.708, 5.776, 6.842], [1.197, 8.036, 6.113], [7.824, 7.976, 11.472], [0.794, 8.129, 7.711], [0.125, 5.529, 6.559], [9.746, 6.642, 12.325], [8.999, 10.402, 8.138], [2.305, 1.253, 7.477], [1.506, 5.342, 14.297], [0.942, 1.291, 5.131], [7.701, 0.554, 7.436], [5.988, 5.991, 8.429], [3.509, 1.893, 8.384], [5.507, 8.337, 12.285], [3.108, 7.89, 12.888], [0.511, 7.017, 11.356], [0.524, 9.231, 5.261], [4.407, 7.183, 12.257], [2.141, 9.186, 12.712], [7.395, 5.647, 12.883], [8.339, 3.732, 8.207], [6.109, 5.479, 13.94], [3.242, 3.494, 8.393], [4.696, 9.592, 6.95], [5.389, 7.23, 6.18], [7.774, 2.646, 5.831], [4.857, 0.524, 6.249], [4.173, 8.086, 6.858], [8.132, 5.555, 10.359], [3.883, 7.493, 8.351], [3.593, 0.827, 5.265], [7.86, 4.049, 9.79], [4.997, 1.712, 12.01], [8.214, 6.438, 11.74], [1.544, 5.079, 7.219], [6.196, 0.616, 5.35], [7.254, 10.329, 11.486], [-0.019, 1.401, 12.052], [10.29, 7.306, 9.92], [0.556, 6.672, 5.492], [9.03, 0.434, 9.607], [1.023, 8.548, 11.651], [10.387, 0.167, 5.618], [2.803, 8.039, 5.997], [2.924, 4.26, 6.988], [6.424, 8.983, 11.092], [10.269, 0.291, 7.228], [3.688, 3.558, 20.162], [7.131, 1.704, 20.75], [4.707, 5.316, 21.722], [1.369, 3.842, 16.955], [0.432, 7.063, 22.699], [3.656, 7.066, 20.302], [1.7, 5.374, 18.993], [0.081, 6.969, 19.033], [5.582, 6.99, 16.907], [2.477, 9.17, 17.073], [6.665, 5.199, 17.061], [7.083, 8.798, 20.733], [8.117, 1.814, 22.476], [1.927, 1.798, 14.707], [8.629, 10.587, 18.19], [4.705, 1.816, 21.729], [6.903, 3.564, 22.823], [1.762, 8.814, 22.66], [5.595, 7.069, 21.104], [5.342, 11.114, 14.842], [1.926, 7.803, 15.819], [0.432, 10.56, 22.702], [2.711, 8.794, 20.833], [5.596, 3.565, 21.104], [0.296, 3.706, 18.892], [6.901, 7.058, 22.819], [6.64, 1.811, 17.005], [8.541, 7.084, 18.201], [0.776, 10.382, 17.125], [-0.773, 8.814, 19.503], [8.119, 5.314, 22.464], [1.175, 10.581, 20.812], [1.44, 1.817, 16.608], [1.758, 1.812, 22.65], [9.18, 3.556, 21.76], [6.08, 7.073, 18.971], [5.595, 10.566, 21.107], [7.085, 5.408, 20.744], [1.195, 7.094, 20.866], [6.901, 10.56, 22.83], [9.18, 7.062, 21.763], [9.179, 10.56, 21.772], [4.705, 8.816, 21.731], [-0.608, 5.309, 23.536], [2.673, 5.344, 20.806], [2.657, 1.805, 20.781], [5.456, 10.543, 16.733], [7.71, 5.271, 18.772], [-0.011, 0.967, 14.09], [-0.443, 1.806, 15.855], [8.117, 8.814, 22.472], [7.677, 8.871, 18.773], [1.76, 5.316, 22.648], [3.862, 5.931, 16.695], [4.403, 8.7, 17.08], [1.824, 8.639, 18.865], [3.466, 0.623, 16.894], [6.378, 3.538, 19.23], [1.85, 5.818, 16.213], [3.629, 10.568, 20.26], [-0.608, 1.814, 23.546], [7.719, 1.84, 18.765], [6.869, 8.852, 16.829], [0.2, 6.473, 17.097], [-0.828, 5.26, 19.636], [0.431, 3.561, 22.697], [-0.609, 8.809, 23.544], [6.141, 10.56, 19.019], [0.048, 10.619, 19.03], [1.667, 1.918, 18.767], [8.748, 3.627, 17.927], [1.204, 3.543, 20.823], [4.421, 3.954, 11.089], [6.873, 1.252, 9.783], [4.771, 5.807, 13.018], [1.64, 5.896, 11.599], [6.296, 6.717, 14.959], [-0.781, 1.936, 19.463], [4.441, 3.48, 17.536], [2.868, 3.702, 12.621], [8.754, 2.546, 13.469], [9.446, 9.828, 11.534], [5.996, 3.947, 14.427], [7.892, 3.385, 15.8], [9.021, 10.171, 13.847], [4.04, 2.157, 14.045], [9.154, 7.924, 15.359], [7.044, 0.933, 13.413]]}, "run_times": ["melt and quench of 2 cells with the learned potential PET-MAD, 64 runs (160 atoms): 3,443 to 6,582 s each on 4 vCPUs (AMD EPYC, Intel Xeon).", "r²SCAN relaxation, 127 runs (160 atoms): 231 to 2,718 s each on 16 vCPUs (AMD EPYC, Intel Xeon).", "HSE06 single point, 4 runs (160 atoms): 812 to 946 s each on 16 vCPUs (Intel Xeon)."]}